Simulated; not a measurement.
{"formula": "MgGeP2", "space_group": "I-42d", "property": "point defect", "of": {"defect": "Al on Mg's site"}, "method": {"name": "r²SCAN supercell at one k-point, searched from several starting structures in PBEsol, corrected for its size, and set against HSE06's band edges", "program": "VASP 6.6.1, with our DFT code for the band edges and the permittivity, and pydefect 0.10.1 for the correction", "known_error": "Twenty donors' levels were 0.15 eV from measured ones on average, but the seven deeper than 0.1 eV were 0.4 off and the worst 1.4; formation energies were 0.5 eV off for Schottky and Frenkel pairs, nearly all in halides, and a like calculation of neutral oxygen vacancies was 0.8 eV off."}, "notes": ["Charges from +1 to −1 were calculated, in a supercell of 48 atoms whose images lie 10.5 Å apart. There, at one mean-value k-point, away from Γ, VASP relaxed ten defect structures with PBEsol, and then, with r²SCAN, the best at each charge that the defect held. A relaxation stops, often at its first step in the second functional, once it is predicted to gain under 4 meV more in the first or 8 meV in the second, and that gain is counted. One that runs out of steps may have up to 50 meV left. The size correction (after Kumagai and Oba) uses a static permittivity of 10.4 to 11.0 by axis.", "The remaining notes are on the crystal's structure and ground state.", "The gap in r²SCAN is typically 20 to 30% too narrow, by our tests."], "caution": "Some of these results are doubtful; see the notes after them.", "structure": {"cell": {"a": 5.765, "c": 10.616}, "sites": [["Mg", "4a", 0, 0, 0], ["Ge", "4b", 0, 0, 0.5], ["P", "8d", 0.2804, 0.25, 0.125]], "relaxed_in": "r²SCAN", "starting_structure": "a calculated one from the Materials Project"}, "values": {"host_band_gap_eV": 2.11, "stable_charges": [1, 0], "further_charges_may_be_stable": true, "transition_levels": [{"charges": "+1/0", "above_valence_band_eV": null, "below_conduction_band_eV": null}], "formation_energy_with_fermi_level_at_valence_band_top_eV": {"+1": -0.62, "0": null, "-1": 3.7}, "formation_energy_with_fermi_level_in_mid_gap_eV": 0.44, "growth_for_these_energies": {"favours_the_defect": "most", "chemical_potentials_from_elements_at_0_K_eV": {"Al": -1.3, "Mg": -1.25}, "in_equilibrium_with": ["solid Mg₃P₂ from the Materials Project", "solid MgP₄ from the Materials Project", "solid AlP from the Materials Project"]}, "unpaired_electrons": {"+1": 0, "0": 1}}, "ground_state": {"method": "r²SCAN", "program": "our DFT code", "energy_above_hull_meV_per_atom": 4, "magnetic_order": "none"}, "notes_on_the_results": {"notes": ["Aligned by the mean electrostatic potential, HSE06's valence-band top lies 0.28 eV below r²SCAN's, and its conduction-band bottom 0.09 eV above r²SCAN's, whose gap is 1.74 eV with the supercell's settings. Unless it is said below, a deep level stays put while those edges move, so its depth changes by that edge's shift.", "It isn't known whether the defect can turn negative.", "At a charge of +1, it has 4 P at 2.43 Å, where Mg had 4 P at 2.54 Å. At a charge of 0 the defect has the localised electron. 28% of its orbital is on one Ge, with 40% in all on four P nearby. The Ge's 4 bonds to P, of 2.32 to 2.39 Å, lengthen by 0.14 Å.", "These energies put the crystal 4 meV per atom above its competing phases of other formulas, which is within the functional's error, so it is taken as level with them, which narrows the chemical potentials' range or fixes them.", "The following capture's numbers are only for information, and aren't settled, since the energy of one of its two charges isn't. At a charge of 0 the defect can capture a hole from the valence-band top, which frees 1.95 eV. The atoms then move, by 2.1 amu^½ Å in mass-weighted distance, and give 0.55 eV to phonons, so the emission peaks at 1.40 eV. Of that relaxation, 0.06 eV is the correction for the cell's size, mostly for the ions' polarisation beyond it. The motion and its forces are only those within the cell. By the forces that set off that motion, the phonons' mean energy is 37 meV, and so the Huang–Rhys factor is 15. That makes the band 0.34 eV wide at half its height in the cold, and 0.43 eV at 300 K. The two states' parabolas cross 0.89 eV up, which is the classical barrier to capture without light. Any error in HSE06's gap passes into these energies.", "At a charge of −1 the extra electrons spread widely from each of the search's usual starting structures that settled in PBEsol, whose conduction band lies too low. So three distorted starting structures were relaxed again at a k-point where that band lies 0.22 eV higher. The lowest structure that kept those electrons localised gave no such state back at the usual k-point, with its atoms held. A DX centre isn't ruled out.", "At a charge of 0 the electron is loosely trapped. In our tests such ones came out up to 1.1 eV deeper than in HSE06, so that charge's energy and levels aren't settled.", "These numbers aren't settled, and are only for information. With the Fermi level at the valence-band top, the formation energy came out at 1.34 eV at a charge of 0. A localised carrier's energy is from an orbital of the distorted cell without it, and moves with its band edge from r²SCAN to HSE06. Counted from the valence-band top, the runs put the level (+1/0) at 1.95 eV.", "With the Fermi level less than 0.62 eV above the valence-band top its energy is below zero, so it would form until it had pushed the Fermi level back.", "At a charge of −1, where it isn't stable, the last carriers may be the band's own, which only so small a cell holds near the defect. Only the nearest neighbours are listed, so longer bonds may be left out."]}, "run_times": {"this_property": ["Our DFT code, r²SCAN single point (8 atoms, 75 k-points): 6 s on 4 vCPUs (AMD EPYC).", "Our DFT code, HSE06 single point with band energies (8 atoms, 75 k-points, bands at 2 k-points): 31 s on 16 vCPUs (AMD EPYC).", "Our DFT code, r²SCAN single point with band energies (8 atoms, 5×5×5 k-mesh, bands at 4 k-points): 6 s on 4 vCPUs (AMD EPYC).", "Our DFT code, r²SCAN DFPT Γ-point phonons, permittivity and Born charges with their ground state (8 atoms, 5×5×5 k-mesh, further k-points of its own for the field's response): 55 s on 4 vCPUs (AMD EPYC 9R45).", "pydefect, finite-size charge corrections, 13 runs: 2 to 3 s each on 4 vCPUs, summing to 28 s.", "Its runs, timed or not, include those on the perfect crystal, and any on an element, but not those behind its hull of competing phases."]}}